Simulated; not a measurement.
{"formula": "BaAgScS3", "space_group": "P2_1/m", "property": "band gap under pressure", "method": {"name": "r²SCAN, from cells of slightly less and more volume with the shape and atoms relaxed, at 0 K", "program": "dft", "known_error": "In our tests of r²SCAN on nine mostly stiff crystals without moments, the gap's dE/d ln V was on average 1.0 eV from the measured one and its dE/dP 7 meV per GPa, though a soft crystal's error per GPa can be many times that."}, "notes": ["The remaining notes are on the crystal's structure and ground state.", "r²SCAN puts Cu's and Ag's filled d levels too high, so such a compound's gap is typically 0.6 to 1.1 eV too narrow, and can close."], "caution": "Some of these results are doubtful; see the notes after them.", "structure": {"cell": {"a": 8.046, "b": 4.003, "c": 9.129, "beta": 107.89}, "sites": [["Ag", "2e", 0.0951, 0.25, 0.0954], ["Ba", "2e", 0.2246, 0.25, 0.756], ["Sc", "2e", 0.6778, 0.25, 0.6514], ["S", "2e", 0.111, 0.25, 0.3723], ["S", "2e", 0.542, 0.25, 0.3586], ["S", "2e", 0.731, 0.25, 0.9525]], "relaxed_in": "r²SCAN", "starting_structure": "a calculated one from the Open Quantum Materials Database"}, "values": {"gap_slope_with_pressure_meV_per_GPa": -15.0, "gap_slope_with_log_volume_eV": 0.8, "least_direct_gap_slope_with_log_volume_eV": 0.4, "hydrostatic_bulk_modulus_GPa": 52.9}, "ground_state": {"method": "r²SCAN", "program": "dft", "energy_above_hull_meV_per_atom": 25, "band_gap_eV": 1.05, "magnetic_order": "none"}, "notes_on_the_results": {"notes": ["With 2% less and more volume (steps of 0.02 in ln V), and the shape and atoms relaxed, the pressure changes by +1.10 and −1.01 GPa, which is a bulk modulus of 52.9 GPa. Each 1% of volume changes a by 0.61%, b by 0.22% and c by 0.14%, and the angles too.", "The r²SCAN gap changes by −16 meV when squeezed and by +16 meV when stretched, so dE/d ln V is 0.80 eV and dE/dP is −15.0 meV per GPa.", "The least direct gap changes by −8 meV when squeezed and by +8 meV when stretched, so its dE/d ln V is 0.40 eV and its dE/dP is −7.5 meV per GPa.", "A slope of under 1 eV in the volume is within the method's error, so even its sign is unsure."]}, "run_times": {"this_property": ["r²SCAN relaxation in a fixed cell, 7 runs (12 atoms, 144 k-points): from 10 s (3 steps) to 20 s (5 steps) on 16 vCPUs (AMD EPYC), summing to 1.8 min.", "r²SCAN single point with band energies, 3 runs (12 atoms, 36 k-points, bands at 63 k-points): 7 to 8 s each on 16 vCPUs (AMD EPYC), summing to 22 s.", "Together these used 35 vCPU-minutes."]}}